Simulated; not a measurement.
{"molecule": "PdBr", "what": "The cross section and rate for the ionisation of palladium monobromide by electrons, with its polarisability, in the gas", "formula": "BrPd", "about": "Each species is calculated as one molecule in vacuum, in its lowest form found. Molecules are chosen to fill series, and some have never been made.", "series": ["The ions of MBr, in the gas", "The ions of PdX, in the gas"], "method": {"structure": "The lowest form found of the neutral, a doublet, from starts that the learned potential OrbMol-v2 proposed. It was relaxed in ωB97X-D3(BJ), in PySCF.", "cross_section": "The binary-encounter-Bethe (BEB) model of Kim and Rudd (Phys. Rev. A 50, 3954), a formula with no fitted constant, on the binding and kinetic energies of Hartree–Fock orbitals from PySCF 2.15.1. Those are in def2-TZVP. The level with the largest share (92%) of the orbital that ωB97X-D3(BJ)'s ion lacks is moved to ωB97M-V's vertical ionisation energy, as is any that lies above that, and the others keep Hartree–Fock's energies, which are often too deep. The rates depend strongly on those levels, so they're rougher than the peak. It's the total over all the ions that a collision gives, but leaves out excitation followed by autoionisation. Orbitals of like energies are listed together. Atoms beyond Ne have that basis uncontracted, and SBKJC core potentials, after Huo and Kim (Chem. Phys. Lett. 319, 576). Ionisation from those cores is left out.", "on_G₀W₀'s_levels": "The same sum, on ωB97X-D3(BJ)'s orbitals in that basis, with their binding energies from PySCF's G₀W₀ (density-fitted, by analytic continuation), and with no level moved. Each estimates a band of the photoelectron spectrum, without spin–orbit coupling, though beyond about 20 eV a real band often breaks up into satellites. Levels that DFT puts deeper than 40 eV only keep DFT's energies, and are marked so. A level's make-up is Löwdin's, in the free atoms' orbitals. Each spin has levels of its own, which only roughly stand for the ion's multiplets.", "dipole_and_polarisability": "ωB97M-V without its VV10 term, in PySCF, with all electrons in x2c-TZVPPall and diffuse functions. The polarisability is the electronic part alone, from the dipole in small static fields."}, "checks_against_measurements": ["On 1 measured peak cross section of a transition metal's compound, BEB on Hartree–Fock's levels is off by 0.30 Å² (2.0%), but that is too few to judge. BEB on G₀W₀'s levels is off by 9.7%.", "The rates, and the cross sections away from the peak, aren't checked.", "On 23 measured first photoelectron bands of transition metals' compounds (mostly closed shells), G₀W₀ is off by a mean of 0.25 eV (2.6%) and at most 0.7 eV, which passes the limit of 5% that was set beforehand. Their deeper levels aren't checked.", "On 16 measured polarisabilities (of hydrides, halides, three metallocenes and OsO4), ωB97M-V is off by a mean of 0.31 Å³ (3.6%), which passes the limit of 6% that was set beforehand, as do its trends. It had no case like this one, so this counts as unchecked."], "vertical_ionisation_energy_eV": {"ωB97M-V": 9.26, "PBE0-D3(BJ)": 9.23, "r²SCAN-D4": 9.14, "B2GP-PLYP-D3(BJ)": 9.32, "CCSD(T)": 9.3}, "Hartree–Fock_orbitals_[binding_eV,kinetic_eV,electrons]": [[9.6, 22.7, 4, "moved to the ionisation energy"], [10.1, 25.9, 1], [11.2, 22.2, 1], [12.5, 82.9, 2], [13.5, 83.5, 2], [13.9, 77.9, 2], [14.3, 79.4, 2], [15.6, 76.2, 1], [25.9, 13.9, 2], [68.8, 70.4, 3], [70.4, 70.2, 2], [72.1, 70.6, 1], [109.1, 44.6, 2]], "BEB_cross_section_Å²": {"10 eV": 0.284, "12 eV": 1.26, "15 eV": 2.87, "20 eV": 5.27, "30 eV": 8.01, "50 eV": 9.87, "70 eV": 10.1, "100 eV": 9.61, "200 eV": 7.57, "500 eV": 4.48, "1000 eV": 2.73}, "its_peak": {"eV": 64, "Å²": 10.1}, "BEB_rate_coefficient_for_Maxwellian_electrons_m³_per_s": {"kT = 2 eV": {"value": 5.7e-16, "with_the_methods'_highest_and_lowest_ionisation_energies": [5.5e-16, 6.1e-16]}, "kT = 3 eV": {"value": 3.8e-15, "with_the_methods'_highest_and_lowest_ionisation_energies": [3.7e-15, 4e-15]}, "kT = 5 eV": {"value": 2e-14, "with_the_methods'_highest_and_lowest_ionisation_energies": [2e-14, 2.1e-14]}, "kT = 10 eV": {"value": 8.7e-14, "with_the_methods'_highest_and_lowest_ionisation_energies": [8.6e-14, 8.8e-14]}}, "on_G₀W₀'s_levels": {"G₀W₀_levels_[binding_eV,kinetic_eV,electrons,make-up]": [[9.3, 32.7, 4, "82% Br 4p"], [9.8, 38.7, 1, "62% Br 4p, 27% Pd 4d"], [10.4, 81.5, 2, "100% Pd 4d"], [11.0, 81.7, 2, "100% Pd 4d"], [11.2, 31.2, 1, "70% Br 4p, 24% Pd 4d"], [11.5, 65.8, 2, "81% Pd 4d"], [11.8, 68.0, 2, "84% Pd 4d"], [12.8, 60.7, 1, "68% Pd 4d, 29% Br 4p"], [22.6, 14.2, 2, "94% Br 4s"], [60.5, 70.7, 5, "100% Pd 4p", "DFT's"], [61.9, 70.9, 1, "100% Pd 4p", "DFT's"], [96.0, 45.3, 2, "100% Pd 4s", "DFT's"]], "BEB_cross_section_Å²": {"10 eV": 0.216, "12 eV": 1.21, "15 eV": 3.15, "20 eV": 5.69, "30 eV": 8.71, "50 eV": 10.8, "70 eV": 11.2, "100 eV": 10.8, "200 eV": 8.55, "500 eV": 5.07, "1000 eV": 3.09}, "its_peak": {"eV": 68, "Å²": 11.2}, "BEB_rate_coefficient_for_Maxwellian_electrons_m³_per_s": {"kT = 2 eV": 5.7e-16, "kT = 3 eV": 4e-15, "kT = 5 eV": 2.2e-14, "kT = 10 eV": 9.4e-14}, "agreement": "Its first level, at 9.26 eV, is 1% below ωB97M-V's vertical ionisation energy without its spin–orbit shift. Its peak is 11% above that on Hartree–Fock's levels, and its rate at kT = 3 eV is 5% above theirs."}, "in_ωB97M-V": {"dipole_moment_D": 5.02, "mean_polarisability_Å³": 7.59}, "atoms_in_ωB97X-D3(BJ)_Å": "Pd 0.000 0.000 0.000; Br -1.954 0.631 1.179", "notes_on_the_results": {"doubts": ["The spin–orbit shift, which is only rough for a transition metal's ions, is 0.13 eV for the vertical ionisation energy."]}, "run_times": ["ωB97X-D3(BJ) relaxations of a neutral species, with its vibrations, and its single points in four functionals and with spin–orbit coupling, and its ions at that structure, its Hartree–Fock orbitals and its dipole in small fields, in PySCF (2 atoms): 340 s on 4 vCPUs (AMD EPYC).", "ωB97X-D3(BJ) single points of a neutral and its cation, with the neutral's Hartree–Fock orbitals and G0W0 levels, in PySCF (2 atoms): 29 s on 4 vCPUs (AMD EPYC)."]}